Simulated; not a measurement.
{"step": "CHCHCH* → C2H2* + CH*", "face": "NiSi(111)", "about": "Part of a network of reactions for the thermal atomic layer deposition of NiSi on itself. The slab was cut from the crystal at rev-vdW-DF2's lattice (a = 5.156, b = 3.364, c = 5.600 Å), and is 8.2 Å thick, with its lowest 57% of atoms held and Ni and Si outermost. In rev-vdW-DF2 it had the lowest surface energy, by only 1 to 3%, of 39 endings of 9 low-index faces that aren't polar, each in its smallest cell, at chemical potentials midway between those of the film's equilibria with its two neighbouring solids. In rev-vdW-DF2's tests of this slab with Cl, CO and an adatom, a finer k-mesh than the energies' moved an energy of adsorption by up to 0.01 eV (0.8%), a wider cell (where the site was the same) by 0.009 eV (0.7%), and more held layers by 0.03 eV (2.3%), where the percentages are of those energies' mean size.", "method": "Plane-wave PAW DFT in our DFT code. rev-vdW-DF2 made the structures and vibrations, from starts that learned potentials proposed, and r²SCAN+rVV10, optB88-vdW and RPBE are single points on those structures. optB88-vdW is close kin to rev-vdW-DF2, so their agreement shows little, and RPBE has no dispersion, so it binds large fragments too weakly. A star marks what is adsorbed. Each fragment is alone in its cell on a clean face, where a film that grows is crowded and rough. Energies are electronic, with no zero-point energy unless they say so. The slab is Ni42Si48, with its lowest 51 atoms held, in a cell of 1.16 nm² by 25 Å, with a dipole correction. Its k-mesh is 2×2 shifted for structures and 3×3 shifted for energies, which are extrapolated from a Gaussian smearing of 0.2 eV. Each energy had a search for lower electronic states. rev-vdW-DF2's also tested for a magnet, and the other methods have spin only where it found one. Wavenumbers are with the slab held still, so by the reduced mass the stretch of a bond to one of its atoms is too low, by up to about half where that atom is much the lighter. Reactants and products are each at their lowest found, and apart, from runs that aren't among those timed here. Atoms count as bonded within 1.22 times the sum of their covalent radii plus 0.1 Å, and hollows of different stacking aren't told apart.", "search": "The learned potential PET-MAD began 18 scans and 40 guesses with the bonds half made, and refined the lowest, which it also tried at 24 other places. Another learned potential climbed from 32 copies of the lowest tops. DFT tried 2 of the lowest paths, and a lower one may exist. Moves between sites and conformers are taken to be faster than the step. One calculator jumped between all these structures, which is the likely cause of any warning on its trajectory's energy.", "known_errors": ["Against 15 barriers of small molecules on Ru, Rh, Ir and NiAl, derived from measurements (three are those of functionals that match molecular beams, one of them RPBE), the mean absolute error was 0.41 eV (46% of the mean size) in rev-vdW-DF2, 0.50 (55%) in r²SCAN+rVV10, 0.35 (39%) in optB88-vdW and 0.16 (18%) in RPBE. On average rev-vdW-DF2 put the 7 from the gas 0.56 eV (77%) too low, the 5 splittings on the surface 0.29 eV (31%) too low and the 3 recombinations 0.28 eV (22%) too high. In rev-vdW-DF2, 29 differences between them of over 0.2 eV (0.87 on average) were 58% off, and 86% had the right sign. So rev-vdW-DF2 missed our pass mark (0.2 eV and 25%, with differences under 50% off and 85% right in sign). RPBE met it. Trends between faces are barely tested. No measured case had a halogen, a precursor or a large ligand, or was on Mo or a silicide.", "A random 162 steps were searched again on PET-MAD alone, about three times as hard and from another seed. In rev-vdW-DF2 its top was over 0.1 eV lower (about 14% of a typical barrier) in 24, and that much higher in 11. Only 10 of the lower ones were converged saddles that lead to the products, and those were at most 0.5 eV lower.", "As a test of the program alone, VASP made r²SCAN+rVV10 single points on the same structures for 1099 steps of smaller fragments without spin. Its barriers differed from our DFT code's by a mean 0.004 eV (0.6% of their mean size), and by at most 0.03."], "outcome": "The top is a saddle that was converged on DFT's forces, with a negative curvature along its mode. DFT relaxations from its two sides gave the structures before and after it. Those could stop at 0.05 eV/Å, so either may be a shelf and no true minimum.", "top_above_the_reactants_eV": {"rev-vdW-DF2": 1.6, "r²SCAN+rVV10": 1.6, "optB88-vdW": 1.67, "RPBE": 1.78, "range": "0.18 eV, 11% of their mean size (0.07 eV without RPBE)"}, "reaction_energy_eV": {"rev-vdW-DF2": 0.18, "r²SCAN+rVV10": 0.06, "optB88-vdW": 0.27, "RPBE": 0.25, "range": "0.21 eV, 111% of their mean size (0.21 eV without RPBE)", "signs": "agree"}, "rates": {"about": "By transition-state theory, at kT/h over the highest in free energy of the top and the two sides, with no tunnelling, diffusion or count of equivalent paths. Where two fragments meet, a constant is per site, and is to be multiplied by both coverages. The adsorbate's atoms vibrate harmonically on a rigid slab, with imaginary modes and those under 50 cm⁻¹ raised to that, which understates the entropy of what is loosely bound.", "°C": [200, 300, 400], "forward": {"rev-vdW-DF2_zero_point_change_to_the_top_eV": -0.1, "rev-vdW-DF2_prefactor_over_the_top_at_300_°C_per_s": "3.7e+12", "log10_rate_constant_per_s": {"rev-vdW-DF2": [-3.5, -0.6, 1.4], "r²SCAN+rVV10": [-3.4, -0.6, 1.4], "optB88-vdW": [-4.2, -1.2, 0.9], "RPBE": [-5.3, -2.2, 0.1], "range": [1.9, 1.6, 1.3], "range_without_RPBE": [0.8, 0.6, 0.5]}}, "backward": {"rev-vdW-DF2_zero_point_change_to_the_top_eV": -0.03, "rev-vdW-DF2_prefactor_over_the_top_at_300_°C_per_s": "5.6e+12", "log10_rate_constant_per_s": {"rev-vdW-DF2": [-2.1, 0.6, 2.4], "r²SCAN+rVV10": [-3.4, -0.5, 1.5], "optB88-vdW": [-1.9, 0.7, 2.5], "RPBE": [-3.2, -0.4, 1.6], "range": [1.5, 1.2, 1.0], "range_without_RPBE": [1.5, 1.2, 1.0]}}}, "in_rev-vdW-DF2": {"apart": {"CHCHCH*": "C to 2 Si; C to 1 Si", "CH*": "C to 1 Ni and 3 Si", "C2H2*": "C to 1 Ni and 1 Si (×2)"}, "along_the_path": {"before": {"eV_against_the_top_on_the_structures_mesh": -0.52, "parting_C3–C5_Å": 1.61, "bonded": "C to 2 Si (×2); C to 1 Ni and 2 Si"}, "top": {"eV_against_the_top_on_the_structures_mesh": 0.0, "parting_C3–C5_Å": 2.24, "bonded": "C to 2 Si (×2); C to 1 Ni and 2 Si"}, "after": {"eV_against_the_top_on_the_structures_mesh": -0.83, "parting_C3–C5_Å": 3.29, "bonded": "C to 2 Si; C to 1 Ni and 2 Si; C to 2 Ni and 2 Si"}}, "at_the_top": {"bonds_to_the_slab_Å": {"C1–Si(s)": [1.92, 1.95], "C3–Si(s)": [1.92, 2.35], "C5–Si(s)": [1.88, 1.96], "C5–Ni(s)": [2.07]}, "own_bonds_Å": {"C1–H2": 1.1, "C1–C3": 1.48, "C3–H4": 1.1, "C5–H6": 1.1}, "bader_charge_e": -3.08, "bader_charges_e": {"C1": -1.17, "H2": 0.05, "C3": -0.64, "H4": 0.06, "C5": -1.44, "H6": 0.06}, "work_function_eV": {"clean": 4.92, "with_it": 4.43}, "d_band_centre_of_the_bonded_atoms_when_clean_eV": -2.02, "largest_move_of_a_slab_atom_Å": 0.22, "wavenumbers_cm-1": "235i 285 339 433 467 486 560 619 731 796 880 928 976 1042 1179 2984 3010 3032", "structure_Å": "C1 0.00 0.00 1.11; H2 -0.59 -0.38 1.95; C3 0.77 1.24 1.32; H4 0.80 1.66 2.33; C5 -0.71 2.75 0.59; H6 -0.95 2.92 1.65; Si(s) -0.96 1.00 -0.26; Si(s) 0.78 -1.19 -0.18; Si(s) 2.11 1.58 -0.03; Si(s) -0.53 4.28 -0.49; Ni(s) -2.62 2.66 -0.20"}}, "run_times": ["a search for a fragment's poses with the learned potential PET-MAD (96 atoms): 719 s on 16 vCPUs (AMD EPYC).", "a search for a step's saddles with the learned potential PET-MAD (96 atoms): 574 s on 16 vCPUs (AMD EPYC).", "rev-vdW-DF2 search for a saddle and its ends in our DFT code, with the learned potential PET-MAD choosing the steps (96 atoms): 547 s on 16 vCPUs (AMD EPYC).", "rev-vdW-DF2 relaxation of a slab in our DFT code (90 atoms): 40 s on 16 vCPUs (AMD EPYC).", "rev-vdW-DF2 single point on a slab in our DFT code, with a search for lower electronic states, 3 runs (90 to 96 atoms): 27 to 303 s each on 16 vCPUs (AMD EPYC).", "r²SCAN+rVV10 single point on a slab in our DFT code, with a search for lower electronic states, 2 runs (90 to 96 atoms): 126 to 170 s each on 16 vCPUs (AMD EPYC).", "optB88-vdW single point on a slab in our DFT code, with a search for lower electronic states, 2 runs (90 to 96 atoms): 44 to 91 s each on 16 vCPUs (AMD EPYC).", "RPBE single point on a slab in our DFT code, with a search for lower electronic states, 2 runs (90 to 96 atoms): 29 to 66 s each on 16 vCPUs (AMD EPYC).", "searches for saddles and their ends with a learned potential, and not DFT (96 atoms): 7 s on one shared H100.", "rev-vdW-DF2 force constants of an adsorbate by finite differences in our DFT code (96 atoms): 682 s on 16 vCPUs (AMD EPYC)."]}